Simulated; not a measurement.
{"formula": "SrAg2CuF6", "space_group": "P2_1/c", "property": "relaxed structure and formation energy", "method": {"name": "r²SCAN+U (U = 3 eV on Cu)", "program": "dft", "known_error": "On oxides, oxysalts and halides of mono- and divalent Cu in our tests, each left out of the fit of its elements' energies, it missed measured formation enthalpies by 0.02 eV per atom on average. Its competing phases and elements may have used any of our builds. Put on one zero, their energies agreed within 0.13 meV per atom in nine of ten, but about one magnetic run in fifty ended in another state."}, "notes": ["A learned potential took the relaxation's first steps, and DFT finished it. No distortion of lower symmetry was looked for, except any that an order of spins or orbitals brings, so the crystal may be unstable against one.", "The hull is built from a list of measured and predicted phases of these elements, in the same method. Most of those were relaxed by a learned potential and then loosely by DFT, which in a few left the potential's cell as it was.", "The energies of the metals with a U, and of O₂, F₂ and Cl₂, each have a shift that is fitted to measured formation enthalpies.", "A label such as F1 counts that element's sites, in the structure's order.", "The formation energy is relative to fcc Ag, fcc Sr (ferromagnetic in r²SCAN, unlike the real metal; the moments lower that metal by about 8 meV per Sr atom), Cu's fitted energy and F₂'s fitted energy.", "Our list of phases has no other structure of this formula, so none was compared.", "In our tests on five chlorides and bromides, the gap in r²SCAN with a U was up to 1.5 eV too narrow. We have tested no fluoride, whose gap may be several eV too narrow.", "r²SCAN+U can choose the wrong magnetic order, or give one to a crystal that really has none.", "Where Cu is beyond divalent, the gap and the moments can be false: r²SCAN with a U gave both to LaCuO₃, whose films are paramagnetic metals (Wang et al., arXiv:2504.07369, 2025)."], "caution": "Some of these results are doubtful; see the notes after them.", "structure": {"cell": {"a": 5.782, "b": 5.846, "c": 10.073, "beta": 120.51}, "sites": [["Ag", "4e", 0.2794, 0.0519, 0.7582], ["Sr", "2a", 0, 0, 0], ["Cu", "2d", 0.5, 0, 0.5], ["F", "4e", 0.1295, 0.0675, 0.2638], ["F", "4e", 0.3059, 0.6844, 0.0685], ["F", "4e", 0.3982, 0.2292, 0.0706]], "relaxed_in": "r²SCAN+U (U = 3 eV on Cu)", "before_relaxation": {"source": "a calculated one from the Alexandria database", "space_group": "P2_1/c", "cell": {"a": 5.85, "b": 5.902, "c": 10.407, "beta": 119.94}, "sites": [["Ag", "4e", 0.2765, 0.0468, 0.7569], ["Sr", "2a", 0, 0, 0], ["Cu", "2d", 0.5, 0, 0.5], ["F", "4e", 0.1246, 0.0718, 0.2552], ["F", "4e", 0.3052, 0.6823, 0.0688], ["F", "4e", 0.3981, 0.2295, 0.0677]]}}, "values": {"formation_energy_eV_per_atom": -2.251, "energy_above_hull_meV_per_atom": 70, "band_gap_eV": 2.14, "gap_is_direct": false, "least_direct_gap_eV": 2.23, "density_g_per_cm3": 5.45, "volume_Å3_per_atom": 14.67, "magnetic_order": "ferromagnetic", "kind_of_order_is_decided_in_this_method": false, "net_moment_μB_per_formula_unit": 1.0, "dimensions_of_bonding": 3, "is_polar": false, "nearest_neighbours_Å": {"Cu–F": 1.92, "Ag–F": 2.36, "Sr–F": 2.4}, "neighbours": {"Ag": "6 F at 2.36 to 2.65 Å [distorted AgF₆ trigonal prism; 1 more F at 3.04 Å]", "Sr": "6 F (4 at 2.40 and 2 at 2.44 Å) [SrF₆ octahedron, angles 82 to 98°]", "Cu": "6 F (2 at 1.92, 2 at 1.95 and 2 at 2.29 Å) [CuF₆ octahedron, uneven bonds, angles 87 to 93°]", "F1": "1 Cu at 2.29 Å, 2 Ag at 2.36 and 2.40 Å and 1 Sr at 2.40 Å", "F2": "1 Cu at 1.92 Å, 1 Sr at 2.40 Å and 2 Ag at 2.43 and 2.63 Å", "F3": "1 Cu at 1.95 Å, 2 Ag at 2.43 and 2.65 Å and 1 Sr at 2.44 Å"}, "shortest_distances_of_other_pairs_Å": {"Ag–Cu": 3.36, "Ag–Sr": 3.46, "Ag–Ag": 3.94}, "lowest_mixture_of_other_formulas": [{"formula": "Ag2CuF4", "space_group": "P2_1/c", "share_of_atoms": 0.7, "formation_energy_eV_per_atom": -1.491, "structure_is_from": "our own calculations"}, {"formula": "SrF2", "space_group": "Fm-3m", "share_of_atoms": 0.3, "formation_energy_eV_per_atom": -4.254, "structure_is_from": "the Materials Project"}], "energy_above_that_mixture_meV_per_atom": 70}, "notes_on_the_results": {"notes": ["The lowest orders that were compared lie within 1 meV per magnetic atom of each other, so in this method the crystal would order only below about 10 K, if at all, unless other pairs of spins couple more strongly.", "Through its 6 F, Ag shares edges with 2 Ag, 2 Sr and 2 Cu, and corners with 2 Ag (Ag–F–Ag 129°), 2 Sr and 2 Cu. Through its 6 F, Sr shares edges with 4 Ag, and corners with 4 Ag and 6 Cu. Through its 6 F, Cu shares edges with 4 Ag, and corners with 4 Ag and 6 Sr.", "The magnetic order is undecided, since the lowest states are too close to rank with confidence.", "Occupations of the d shells' natural orbitals, out of 1 for each spin, with U = 3 eV on Cu: Cu, majority 1.00 × 2, 0.99 × 3 and minority 1.00 × 2, 0.99 × 2, 0.20.", "The electrons with a U may settle in several states, and this is the lowest that a search found in this cell.", "The band gap runs from the top of the valence bands at the zone-boundary point k = (0.5, 0, 0) in the majority spin to the bottom of the conduction bands at the zone-boundary point k = (0.5, 0.5, −0.5) in the other. The least direct gap within one spin lies at Γ. Here k is in the reciprocal axes of the conventional cell."]}, "run_times": {"relaxation_and_ground_state": ["The learned potential PET-MAD, first guess at the structure, which DFT may not use (20 atoms): 12 s on 4 vCPUs (AMD EPYC).", "r²SCAN+U single point, 8 runs (20 atoms): from 12 s (36 k-points, light settings) to 28 s (36 k-points, spin-polarised) on 4 vCPUs (AMD EPYC), summing to 2.8 min.", "r²SCAN+U single point, 9 runs (spin-polarised): from 11 s (20 atoms, 36 k-points, light settings) to 40 s (20 atoms, 140 k-points) on 16 vCPUs (AMD EPYC), summing to 3.6 min.", "r²SCAN+U search for the lowest filling of the orbitals, 2 runs (20 atoms, spin-polarised, light settings): 21 s (12 k-points) and 79 s (8 k-points) on 4 vCPUs (AMD EPYC).", "r²SCAN+U relaxation (20 atoms, 36 k-points, spin-polarised, 6 steps): 16 s on 16 vCPUs (AMD EPYC).", "r²SCAN+U single point with band energies, 2 runs (20 atoms, 140 k-points, spin-polarised): 32 s (bands at 51 k-points) and 47 s (bands at 77 k-points) on 16 vCPUs (AMD EPYC).", "Together these used 1.7 vCPU-hours."]}}